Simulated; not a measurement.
{"formula": "Np2Sb", "space_group": "P6_3/mmc", "property": "electric field gradients and quadrupole couplings", "method": {"name": "r²SCAN", "program": "dft", "known_error": "In our tests on 74 crystals, none a known magnet or with a U, 83 quadrupole couplings lay typically 10% from the measured ones, but small ones can be far off, and in four salts with nearly degenerate d orbitals Fe's Mössbauer splittings were mostly 1.6 to 3 times too large."}, "notes": ["The gradients are for atoms at rest. Vzz is the tensor's principal value of largest size. A coupling is the size of eQVzz/h, for the isotope's tabulated quadrupole moment Q (Stone, IAEA, INDC(NDS)-0833, 2021).", "Spin–orbit coupling is left out, which can move the gradients at and beside Np and Sb. In our tests it moved some heavy elements' by next to nothing, and Bi's in Bi₂Se₃ by over half.", "The gradients are those of the magnetic state, whose order, uneven filling of the orbitals or slight distortion can give a site a gradient or an asymmetry that the structure's symmetry forbids. Where it makes a site's atoms differ, the largest is given. An NQR line leaves out the hyperfine field of that order, which would split it.", "The remaining notes are on the crystal's structure and ground state.", "A partly filled 5f shell has several states in r²SCAN, and a calculation can end in one that is up to 0.1 eV per atom above the lowest, with another gap and another ranking of the magnetic orders. In our tests, r²SCAN's volumes for metals with moments on uranium, plutonium or americium ran from 6% too small to 15% too large.", "The ground state's moments on neptunium are the spins alone, without the orbital moments that spin–orbit coupling brings. The real moments on neptunium, and their order, may be quite different, and in many such metals they vanish.", "DFT can miss strong correlation in the 5f bands of neptunium, so the real states at the Fermi level may be quite different."], "caution": "The crystal's structure or ground state is in some doubt; see the notes after the results.", "structure": {"cell": {"a": 3.593, "c": 11.816}, "sites": [["Np", "4f", "1/3", "2/3", 0.0545], ["Sb", "2b", 0, 0, 0.25]], "relaxed_in": "r²SCAN", "starting_structure": "a guess, made by putting other elements into another crystal's structure, and relaxing or resizing it with learned potentials"}, "values": {"sites": {"Np": {"Vzz_1e21_V_per_m2": null}, "Sb": {"Vzz_1e21_V_per_m2": -19.7, "asymmetry": 0.0, "Vzz_axis": "along c", "isotope": "121Sb", "quadrupole_coupling_size_MHz": 259, "highest_NQR_line_MHz": 77.8}}}, "ground_state": {"method": "r²SCAN", "program": "dft", "energy_above_hull_meV_per_atom": 372, "magnetic_order": "antiferromagnetic"}, "notes_on_the_results": {"notes": ["In 10²¹ V/m², Vzz comes out as −17.0 (asymmetry 0.00) at Np. That isn't given as a value, since the f shell may be partly filled, and this calculation can't be relied on for which of its orbitals are filled.", "By Löwdin's projections, Sb's p orbital along the axis of Vzz holds 1.11 electrons, and the two across it 1.02 each on average. These counts move charge from anions to cations, so they compare only between sites with like neighbours, and to about 0.03 electron. In our tests an imbalance of under 0.2 electron followed the gradient poorly.", "The remaining notes are on the crystal's structure and ground state.", "Another structure of this formula, one built by analogy in space group C2/m, lies 284 meV per atom below the crystal.", "Only some starts reach its moments, and DFT often gives such a metal moments that the real one lacks, so this one's may not be real.", "Spin–orbit coupling takes the ground state's density of states at the Fermi level from 1.47 to 1.93 per eV per atom. So large a change may come from a sharp peak, and is then unreliable.", "The moments vanish in a run with spin–orbit coupling, so the magnetic order that is given may exist only without it."]}, "run_times": {"this_property": ["r²SCAN single point with electric field gradients, 2 runs (6 atoms, spin-polarised): 3.5 min (3,703 k-points) and 6.9 min (1,800 k-points) on 16 vCPUs (Intel Xeon).", "r²SCAN single point (6 atoms, 980 k-points, spin-polarised): 4.8 min on 4 vCPUs (Intel Xeon).", "Together these used 3.1 vCPU-hours."]}}